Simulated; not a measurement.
{"formula": "BaNiRu2O8", "space_group": "C2/m", "property": "band gap", "method": {"name": "HSE06, without phonons or spin–orbit coupling", "program": "dft", "known_error": "In our tests on 44 magnetic insulators of 3d metals, HSE06 missed the measured gap, mostly an edge of absorption, by 0.7 eV on average, and was usually too wide."}, "notes": ["Whether the gap is direct is judged in the zone of the magnetic cell, which is twice as large as the crystal's primitive cell and folds its bands.", "An atomic sphere holds only a third to three quarters of a 4d or 5d ion's spin.", "The remaining notes are on the crystal's structure and ground state.", "r²SCAN+U can choose the wrong magnetic order, or give one to a crystal that really has none."], "caution": "Some of these results are doubtful; see the notes after them.", "structure": {"cell": {"a": 8.417, "b": 5.719, "c": 7.724, "beta": 95.92}, "sites": [["Ba", "2a", 0, 0, 0], ["Ni", "2c", 0, 0, 0.5], ["Ru", "4i", 0.3833, 0, 0.7008], ["O", "4i", 0.2362, 0, 0.5238], ["O", "4i", 0.3117, 0, 0.9087], ["O", "8j", -0.0007, 0.2408, 0.3038]], "relaxed_in": "r²SCAN+U (U = 2.4 eV on Ni)", "starting_structure": "a calculated one from the Alexandria database"}, "values": {"band_gap_eV": 2.14, "gap_type": "direct", "least_direct_gap_eV": 2.14, "sizes_of_the_largest_moments_within_atomic_spheres_μB": {"Ni": 1.63, "Ru": 0.78, "O": 0.2}}, "ground_state": {"method": "r²SCAN+U", "program": "dft", "energy_above_hull_meV_per_atom": 88, "band_gap_eV": 0.88, "magnetic_order": "antiferromagnetic"}, "notes_on_the_results": {"notes": ["HSE06 can hold up moments and open a false gap in a compound of a 4d or 5d metal that is really a metal, as many ruthenates and molybdates are.", "The remaining notes are on the crystal's structure and ground state.", "The ground state leaves out spin–orbit coupling, which is strong on Ru, and can change or remove the moments, and with them the order and any gap."]}, "run_times": {"this_property": ["HSE06 single point with band energies (24 atoms, 30 k-points, bands at 6 k-points, spin-polarised): 78 s on 16 vCPUs (AMD EPYC)."]}}